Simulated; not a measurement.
{"molecule": "AsMe2(tBu)", "what": "How (tert-butyl)dimethylarsine ionises, takes up an electron and breaks into ions, in the gas", "formula": "C6H15As", "ligands": {"Me": "methyl", "tBu": "tert-butyl"}, "about": "Each species is calculated as one molecule in vacuum, in its lowest form found. Molecules are chosen to fill series, and some have never been made.", "series": ["The ions of MMe2(tBu), in the gas", "The ions of As(tBu)X2, in the gas", "The ions of AsMe2X, in the gas", "Ions by the loss of Me from MMe2(tBu), in the gas", "Ions by the loss of X from As(tBu)X2, in the gas", "Ions by the loss of Me from AsMe2X, in the gas", "Ions by the loss of tBu from MMe2(tBu), in the gas", "Ions by the loss of tBu from As(tBu)X2, in the gas", "Ions by the loss of X from AsMe2X, in the gas"], "method": {"program": "PySCF 2.15.1, with density fitting. Our own code converges most of its orbitals, by direct minimisation, moves the atoms, and does some of its sums in a faster order.", "structures": "Relaxed in ωB97X-D3(BJ) and def2-TZVP (def2-SVP on C and H past 12 atoms), with core potentials beyond Kr, and with diffuse s and p functions for an anion. Differences of its forces gave the harmonic vibrations. Hirshfeld's charges and spins rest on spherical, spin-restricted Hartree–Fock atoms in their ground configurations, with fractional fillings.", "search": "A neutral's shapes, conformers and spins were searched with the learned potential OrbMol-v2, and then with DFT. Each ion was relaxed in its likely spins, first in def2-SVP, from the neutral's structure, from forms that the potential proposed and, with up to 8 atoms, from stretched and bent ones. It's the lowest form that any start reached, even if its bonds changed. Other isomers weren't searched for, and may lie lower.", "energies": "Differences of single points on those structures, with all electrons and scalar relativity (X2C), in x2c-TZVPPall with diffuse s, p and d functions (on H, x2c-TZVPall with a diffuse s). Each electronic state is the lowest found in ωB97X-D3(BJ), and the other methods start from it. Open shells are unrestricted, and so is a singlet where that was found to lower it. The main method is ωB97M-V, whose VV10 term is added after convergence, and B2GP-PLYP is a double hybrid. Each species has the spin that is lowest in ωB97M-V, unless all three other functionals put another lower. PBE0, and r²SCAN more so, tend to spread a hole or an extra electron too widely, which makes such ions too stable. An anion counts only if it holds its electron, in ωB97M-V and at its own structure, since the energy of one that doesn't depends on the basis.", "CCSD(T)": "On BHandHLYP's determinant of the same state, in x2c-QZVPPall with diffuse s to f functions (on H, x2c-TZVPPall with diffuse s and p). The empty orbitals are cut to the natural ones with fillings over about 10⁻⁴, and MP2 adds the rest. The valence is correlated, with the outer core of groups 1 to 12 and the filled d shell of groups 13 and 14. It isn't extrapolated to a complete basis.", "shared_terms": "Every method's value includes the same spin–orbit shift, from two-component X2C with Boettger's screening, in a split-valence basis, with 30% exact and 70% non-collinear Slater exchange, whose spin part is scaled where a transition metal's spin would otherwise change. In tests that scaling itself lowered a state by up to 0.14 eV (2% of an ionisation energy), and which states had it isn't recorded. The shift can also miss much of a degenerate level's lowering, which matters most in small radicals of heavy metals. Adiabatic values and thresholds are for 0 K, with the same unscaled zero-point energies. Vertical ones have none. An affinity is positive where the anion lies below the neutral.", "neutrals_whose_search_was_refined_in_PBE0-D3(BJ)_in_dft": ["AsMe2(tBu)", "CH3", "AsMe2", "tBu"]}, "checks_against_measurements": ["On 58 measured vertical ionisation energies of main-group molecules (all closed-shell, and mostly halides, hydrides and organics), ωB97M-V is off by a mean of 0.14 eV (1.3%), which passes the limit of 3% that was set beforehand, as do its trends. Its mean signed error is -0.7%, and its largest is 0.64 eV. Its differences between related molecules are 8% off, and 123 of the 123 that are clearly not zero have the right sign. The other methods' mean errors are PBE0-D3(BJ) 2.6% on 58, r²SCAN-D4 3.9% on 58, B2GP-PLYP-D3(BJ) 1.5% on 58, CCSD(T) 0.8% on 57.", "On 34 measured adiabatic ionisation energies of main-group molecules (mostly small hydrides, halides and alkyls, and none of Ga, In, Sn or Zn), ωB97M-V is off by a mean of 0.16 eV (1.6%), which passes the limit of 3% that was set beforehand, as do its trends. Its mean signed error is -1.5%, and its largest is 0.49 eV. Its differences between related molecules are 6% off, and 62 of the 63 that are clearly not zero have the right sign. The other methods' mean errors are PBE0-D3(BJ) 2.0% on 52, r²SCAN-D4 2.6% on 52, B2GP-PLYP-D3(BJ) 1.4% on 52, CCSD(T) 0.7% on 52. Cases that ωB97M-V was probably fitted to don't count for it.", "On 16 measured thresholds of dissociative ionisation (of halomethanes, three hydrides and three carbonyls), ωB97M-V is off by a mean of 0.25 eV (2.1%), which passes the limit of 3% that was set beforehand, as do its trends. It had no case like this one, so this counts as unchecked.", "Vertical affinities and the other thresholds have no check of their own."], "check_of_the_search": "120 of these molecules, of up to 25 atoms, were drawn at random and calculated again from other starts, with twice the search. Of 63 main-group ones, 59 kept their ionisation energies and adiabatic affinity within 0.05 eV (about 0.5% of an ionisation energy), and in 1 a value changed by over 0.2 eV or only one search found the ion. Of 57 with a transition metal, 54 kept their ionisation energies and adiabatic affinity within 0.05 eV (about 0.5% of an ionisation energy), and in none a value changed by over 0.2 eV or only one search found the ion.", "check_in_a_second_code": "Psi4 1.11 repeated ωB97M-V's single points for 56 small molecules drawn at random, from its own first guess and with no search for the electronic state. Of 99 adiabatic ionisation energies and affinities, 88 agree within 0.02 eV (about 0.2% of an ionisation energy, or 1% of an affinity), and 9 differ by over 0.1 eV. In 8 of those Psi4's total energies are the higher, as they would be if it stopped in a higher state. The median difference is 0.3 meV. ", "ionisation": {"vertical_ionisation_energy": {"eV": {"ωB97M-V": 8.24, "PBE0-D3(BJ)": 8.12, "r²SCAN-D4": 8.1, "B2GP-PLYP-D3(BJ)": 8.22, "CCSD(T)": 8.33}, "agreement": "They agree on its sign, and span 0.23 eV (3% of ωB97M-V's).", "of_which_eV": {"spin–orbit": 0.0}}, "adiabatic_ionisation_energy": {"eV": {"ωB97M-V": 7.65, "PBE0-D3(BJ)": 7.51, "r²SCAN-D4": 7.52, "B2GP-PLYP-D3(BJ)": 7.61, "CCSD(T)": 7.73}, "agreement": "They agree on its sign, and span 0.22 eV (3% of ωB97M-V's).", "of_which_eV": {"zero-point": 0.0, "spin–orbit": 0.0}}, "the_ion's_relaxation_from_the_neutral's_structure_in_ωB97M-V_eV": -0.58, "the_orbital_that_is_emptied_in_ωB97M-V": {"percent_on": {"As 4p": 61, "C 2p": 18, "As 4s": 11, "H 1s": 8}, "rms_radius_Å": 1.8, "without_that_electron_it_is_a": "doublet"}}, "attachment": {"notes": ["At the neutral's structure, AsMe2(tBu)⁻ isn't bound in these calculations, so no vertical affinity is given.", "No form of AsMe2(tBu)⁻ was found that holds its electron and lies less than 1 eV above AsMe2(tBu), in ωB97X-D3(BJ) and without zero-point energy."]}, "breaking": {"a_threshold_is": "The least energy that an electron has to bring, for two parts at rest in their lowest forms. An ion can appear later than that, since no barrier or rate of breaking is calculated, and attachment happens only at the molecule's resonances, which aren't calculated either. A negative threshold means that the step gives out energy. To break a bond into neutrals or an ion pair, an electron usually has to excite the molecule first, which can take several eV more than the energy given. Only the breaks that are listed were calculated, and another, such as one within a ligand or the loss of H2 or HX, may need less.", "breaks": [{"parts": [{"species": "AsMe(tBu)", "name": "(tert-butyl)(methyl)arsenic", "spins": {"AsMe(tBu)": "doublet", "AsMe(tBu)⁺": "singlet", "AsMe(tBu)⁻": "singlet"}, "in_ωB97M-V_eV": {"adiabatic ionisation energy": 7.27, "adiabatic electron affinity": 0.84}}, {"species": "CH3", "name": "methyl radical", "spins": {"CH3": "doublet", "CH3⁺": "singlet", "CH3⁻": "singlet"}, "in_ωB97M-V_eV": {"adiabatic ionisation energy": 9.74, "adiabatic electron affinity": 0.05}}], "thresholds": [{"bond dissociation energy at 0 K": "AsMe2(tBu) → AsMe(tBu) + CH3", "eV": {"ωB97M-V": 2.76, "PBE0-D3(BJ)": 2.69, "r²SCAN-D4": 2.52, "B2GP-PLYP-D3(BJ)": 2.69, "CCSD(T)": 2.76}, "agreement": "They agree on its sign, and span 0.24 eV (9% of ωB97M-V's).", "of_which_eV": {"zero-point": -0.23, "spin–orbit": 0.0}}, {"dissociative ionisation": "e⁻ + AsMe2(tBu) → AsMe(tBu)⁺ + CH3 + 2 e⁻", "eV": {"ωB97M-V": 10.03, "PBE0-D3(BJ)": 9.95, "r²SCAN-D4": 9.86, "B2GP-PLYP-D3(BJ)": 10.02, "CCSD(T)": 10.16}, "agreement": "They agree on its sign, and span 0.30 eV (3% of ωB97M-V's).", "of_which_eV": {"zero-point": -0.24, "spin–orbit": 0.0}, "dissociation_energy_of_AsMe2(tBu)⁺_into_these_in_ωB97M-V_eV": 2.38}, {"dissociative ionisation": "e⁻ + AsMe2(tBu) → AsMe(tBu) + CH3⁺ + 2 e⁻", "eV": {"ωB97M-V": 12.49, "PBE0-D3(BJ)": 12.69, "r²SCAN-D4": 12.67, "B2GP-PLYP-D3(BJ)": 12.46, "CCSD(T)": 12.56}, "agreement": "They agree on its sign, and span 0.23 eV (2% of ωB97M-V's).", "of_which_eV": {"zero-point": -0.19, "spin–orbit": 0.0}, "dissociation_energy_of_AsMe2(tBu)⁺_into_these_in_ωB97M-V_eV": 4.84}, {"dissociative attachment": "e⁻ + AsMe2(tBu) → AsMe(tBu)⁻ + CH3", "eV": {"ωB97M-V": 1.92, "PBE0-D3(BJ)": 1.94, "r²SCAN-D4": 1.74, "B2GP-PLYP-D3(BJ)": 1.89, "CCSD(T)": 1.84}, "agreement": "They agree on its sign, and span 0.20 eV (10% of ωB97M-V's).", "of_which_eV": {"zero-point": -0.27, "spin–orbit": 0.0}}, {"dissociative attachment": "e⁻ + AsMe2(tBu) → AsMe(tBu) + CH3⁻", "eV": {"ωB97M-V": 2.7, "PBE0-D3(BJ)": 2.77, "r²SCAN-D4": 2.65, "B2GP-PLYP-D3(BJ)": 2.73, "CCSD(T)": 2.7}, "agreement": "They agree on its sign, and span 0.12 eV (4% of ωB97M-V's).", "of_which_eV": {"zero-point": -0.26, "spin–orbit": 0.0}}, {"ion pair": "e⁻ + AsMe2(tBu) → AsMe(tBu)⁺ + CH3⁻ + e⁻", "eV": {"ωB97M-V": 9.98, "PBE0-D3(BJ)": 10.03, "r²SCAN-D4": 9.99, "B2GP-PLYP-D3(BJ)": 10.07, "CCSD(T)": 10.1}, "agreement": "They agree on its sign, and span 0.12 eV (1% of ωB97M-V's).", "of_which_eV": {"zero-point": -0.27, "spin–orbit": 0.0}}]}, {"parts": [{"species": "AsMe2", "name": "dimethylarsenic", "spins": {"AsMe2": "doublet", "AsMe2⁺": "singlet", "AsMe2⁻": "singlet"}, "in_ωB97M-V_eV": {"adiabatic ionisation energy": 7.77, "adiabatic electron affinity": 0.64}}, {"species": "tBu", "name": "tert-butyl radical", "spins": {"tBu": "doublet", "tBu⁺": "singlet", "tBu⁻": "singlet"}, "in_ωB97M-V_eV": {"adiabatic ionisation energy": 6.61, "adiabatic electron affinity": -0.14}}], "thresholds": [{"bond dissociation energy at 0 K": "AsMe2(tBu) → AsMe2 + tBu", "eV": {"ωB97M-V": 2.43, "PBE0-D3(BJ)": 2.3, "r²SCAN-D4": 2.13, "B2GP-PLYP-D3(BJ)": 2.43, "CCSD(T)": 2.53}, "agreement": "They agree on its sign, and span 0.40 eV (16% of ωB97M-V's).", "of_which_eV": {"zero-point": -0.18, "spin–orbit": 0.0}}, {"dissociative ionisation": "e⁻ + AsMe2(tBu) → AsMe2⁺ + tBu + 2 e⁻", "eV": {"ωB97M-V": 10.2, "PBE0-D3(BJ)": 10.16, "r²SCAN-D4": 10.09, "B2GP-PLYP-D3(BJ)": 10.26, "CCSD(T)": 10.39}, "agreement": "They agree on its sign, and span 0.30 eV (3% of ωB97M-V's).", "of_which_eV": {"zero-point": -0.21, "spin–orbit": -0.01}, "dissociation_energy_of_AsMe2(tBu)⁺_into_these_in_ωB97M-V_eV": 2.55}, {"dissociative ionisation": "e⁻ + AsMe2(tBu) → AsMe2 + tBu⁺ + 2 e⁻", "eV": {"ωB97M-V": 9.05, "PBE0-D3(BJ)": 9.04, "r²SCAN-D4": 8.91, "B2GP-PLYP-D3(BJ)": 9.14, "CCSD(T)": 9.33}, "agreement": "They agree on its sign, and span 0.42 eV (5% of ωB97M-V's).", "of_which_eV": {"zero-point": -0.17, "spin–orbit": 0.0}, "dissociation_energy_of_AsMe2(tBu)⁺_into_these_in_ωB97M-V_eV": 1.39}, {"dissociative attachment": "e⁻ + AsMe2(tBu) → AsMe2⁻ + tBu", "eV": {"ωB97M-V": 1.79, "PBE0-D3(BJ)": 1.73, "r²SCAN-D4": 1.56, "B2GP-PLYP-D3(BJ)": 1.83, "CCSD(T)": 1.82}, "agreement": "They agree on its sign, and span 0.27 eV (15% of ωB97M-V's).", "of_which_eV": {"zero-point": -0.21, "spin–orbit": 0.0}}, {"dissociative attachment": "e⁻ + AsMe2(tBu) → AsMe2 + tBu⁻", "eV": {"ωB97M-V": 2.57, "PBE0-D3(BJ)": 2.54, "r²SCAN-D4": 2.36, "B2GP-PLYP-D3(BJ)": 2.57, "CCSD(T)": 2.54}, "agreement": "They agree on its sign, and span 0.21 eV (8% of ωB97M-V's).", "of_which_eV": {"zero-point": -0.25, "spin–orbit": 0.0}}, {"ion pair": "e⁻ + AsMe2(tBu) → AsMe2⁻ + tBu⁺ + e⁻", "eV": {"ωB97M-V": 8.41, "PBE0-D3(BJ)": 8.47, "r²SCAN-D4": 8.34, "B2GP-PLYP-D3(BJ)": 8.54, "CCSD(T)": 8.62}, "agreement": "They agree on its sign, and span 0.28 eV (3% of ωB97M-V's).", "of_which_eV": {"zero-point": -0.21, "spin–orbit": 0.0}}]}], "notes": ["In ωB97M-V the lowest dissociative ionisation here is e⁻ + AsMe2(tBu) → AsMe2 + tBu⁺ + 2 e⁻, at 9.05 eV. It's the lowest in the other methods too.", "In ωB97M-V the lowest dissociative attachment here is e⁻ + AsMe2(tBu) → AsMe2⁻ + tBu, at 1.79 eV. It's the lowest in the other methods too."]}, "structures": [{"species": "AsMe2(tBu)", "spin": "singlet", "in_ωB97X-D3(BJ)": {"parts": [{"part": "As", "count": 1, "Hirshfeld_charge_e": 0.16}, {"part": "Me", "count": 2, "distances_Å": {"As–C": 1.957}, "Hirshfeld_charge_e": -0.06}, {"part": "tBu", "count": 1, "distances_Å": {"As–C": 1.989}, "Hirshfeld_charge_e": -0.04}], "angles_degrees": {"C–As–C": [97, 100, 101]}, "zero_point_energy_eV": 5.364, "atoms_Å": "As 0.000 0.000 0.000; C 0.256 -0.800 1.768; H 1.318 -0.881 2.042; H -0.275 -0.214 2.531; H -0.180 -1.810 1.752; C 1.228 -1.178 -0.968; H 2.175 -1.327 -0.429; H 1.439 -0.767 -1.966; H 0.738 -2.154 -1.100; C 2.566 1.359 0.586; C 1.122 1.634 0.166; C 1.095 2.316 -1.207; C 0.434 2.533 1.201; H 2.622 0.841 1.556; H 3.117 2.310 0.689; H 3.100 0.750 -0.160; H 0.063 2.533 -1.528; H 1.648 3.271 -1.174; H 1.564 1.688 -1.982; H 0.464 2.089 2.209; H 0.938 3.513 1.254; H -0.623 2.712 0.940"}}, {"species": "AsMe2(tBu)⁺", "spin": "doublet", "⟨S²⟩_in_ωB97M-V": 0.75, "starts_relaxed": {"by the learned potential": 22, "by DFT": 2}, "in_ωB97X-D3(BJ)": {"parts": [{"part": "As", "count": 1, "Hirshfeld_charge_e": 0.5, "Hirshfeld_spin": 0.71}, {"part": "Me", "count": 2, "distances_Å": {"As–C": 1.914}, "Hirshfeld_charge_e": 0.12, "Hirshfeld_spin": 0.08}, {"part": "tBu", "count": 1, "distances_Å": {"As–C": 1.96}, "Hirshfeld_charge_e": 0.25, "Hirshfeld_spin": 0.13}], "angles_degrees": {"C–As–C": [109, 113]}, "zero_point_energy_eV": 5.362, "atoms_Å": "As 0.000 0.000 0.000; C -1.896 -0.214 -0.148; H -2.365 0.184 0.767; H -2.268 0.326 -1.028; H -2.129 -1.284 -0.241; C 0.593 -0.902 1.581; H 0.163 -0.389 2.457; H 1.689 -0.883 1.637; H 0.236 -1.940 1.553; C 2.076 1.916 0.153; C 0.562 1.876 -0.067; C 0.168 2.434 -1.437; C -0.199 2.572 1.072; H 2.365 1.512 1.136; H 2.409 2.966 0.120; H 2.621 1.369 -0.632; H -0.916 2.373 -1.616; H 0.447 3.499 -1.477; H 0.693 1.920 -2.256; H 0.044 2.154 2.060; H 0.103 3.633 1.082; H -1.290 2.545 0.926"}}], "run_times": ["ωB97X-D3(BJ) relaxations of a neutral species, with its vibrations, and its single points in four functionals and with spin–orbit coupling, and its ions at that structure, its Hartree–Fock orbitals and its dipole in small fields, in PySCF, 2 runs (18 to 22 atoms): 803 to 878 s each on 8 vCPUs (AMD EPYC, Intel Xeon).", "CCSD(T) in a quadruple-zeta basis, in PySCF, 9 runs (18 to 22 atoms): 315 to 8,318 s each on 16 vCPUs (AMD EPYC, Intel Xeon).", "search over the ions' shapes, conformers and spins, with the learned potential OrbMol-v2, 5 runs (4 to 22 atoms): 24 to 92 s each on 4 vCPUs (AMD EPYC).", "ωB97X-D3(BJ) relaxations of a cation, with its vibrations, and its single points in four functionals and with spin–orbit coupling, in PySCF, 2 runs (18 to 22 atoms): 679 to 958 s each on 8 vCPUs (AMD EPYC).", "ωB97X-D3(BJ) relaxations of an anion, in PySCF (22 atoms): 214 s on 8 vCPUs (AMD EPYC).", "search over shapes, conformers and spins, with the learned potential OrbMol-v2 (18 atoms): 33 s on 4 vCPUs (AMD EPYC).", "ωB97X-D3(BJ) relaxations of an anion, with its vibrations, and its single points in four functionals and with spin–orbit coupling, in PySCF (18 atoms): 759 s on 8 vCPUs (AMD EPYC).", "ωB97X-D3(BJ) relaxations of a neutral species, with its vibrations, and its single points in four functionals and with spin–orbit coupling, and its ions at that structure, its Hartree–Fock orbitals and its dipole in small fields, in PySCF, 3 runs (4 to 13 atoms): 35 to 388 s each on 4 vCPUs (AMD EPYC).", "CCSD(T) in a quadruple-zeta basis, in PySCF, 6 runs (4 to 9 atoms): 9 to 266 s each on 4 vCPUs (AMD EPYC, Intel Xeon).", "ωB97X-D3(BJ) relaxations of a cation, with its vibrations, and its single points in four functionals and with spin–orbit coupling, in PySCF, 3 runs (4 to 13 atoms): 17 to 318 s each on 4 vCPUs (AMD EPYC).", "ωB97X-D3(BJ) relaxations of an anion, with its vibrations, and its single points in four functionals and with spin–orbit coupling, in PySCF, 3 runs (4 to 13 atoms): 29 to 315 s each on 4 vCPUs (AMD EPYC).", "CCSD(T) in a quadruple-zeta basis, in PySCF, 3 runs (13 atoms): 47 to 419 s each on 8 vCPUs (AMD EPYC)."]}